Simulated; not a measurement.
{"formula": "AgMnSnS4", "space_group": "Imma", "property": "lattice thermal conductivity", "of": {"temperature_K": 600}, "method": {"name": "the phonons' Boltzmann equation with three-phonon, four-phonon and isotope scattering but none by spins, and wave-like tunnelling between branches, on forces from r²SCAN", "program": "The DFT code, phono3py 4.13 and FourPhonon 1.3, with our own scripts for the force constants", "known_error": "In our test of r²SCAN near 300 K on 7 crystals with such strongly damped phonons, it was typically a factor of 1.4 from the measured value, and mostly too low. None of those was a metal or a magnet, or held hydrogen."}, "notes": ["The crystal is taken as perfectly ordered, and any mixing of its elements on one kind of site, as in a solid solution, would usually lower the conductivity, and greatly if their masses differ widely.", "The conductivity is a mean over directions, for the perfect lattice as it is at 0 K, whether or not that survives to this temperature.", "The force constants were fitted to the forces in 100 randomly displaced supercells, without the long-range forces of Born charges, for which the crystal's gap in r²SCAN is too narrow.", "The forces are those of the antiferromagnetic state that was calculated, at 0 K. Heat that the spins carry is left out, and so is their scattering of phonons. That scattering would lower the lattice's part, above all where the spins are disordered. In our test at 300 K, MnF₂, MnO and MnTe, and NiO and Fe₂O₃ with a U, came out at 0.7 to 1.4 times their measured conductivities, but Cr₂O₃ at 3.4 times.", "The strongest bonds set the cubic forces' share, which says little of a loosely held atom.", "The carriers' medians are weighted by the heat that each mode carries, and that of the free path needn't be the product of the other two. These medians follow whichever modes still carry the heat, so more scattering can raise them.", "Branches are counted from the lowest at each wavevector.", "The phonons' mesh has 630 wavevectors, and a listed mode's share of the heat is that of all its equivalent wavevectors together. The modes nearest Γ also stand for the longer waves that the mesh misses, so their shares, and those of the lowest frequencies, depend on the mesh. The four-phonon rates are sampled at random, so the lifetime and share of a mode that is scattered mostly that way can be far off.", "Tunnelling between branches is in the conductivity, and is left out of the shares of the heat and of the medians.", "An element's sites are numbered in the order in which the structure lists them.", "The heat capacity and the diffusivity too are the vibrations' alone.", "Wavevectors q are in the reciprocal axes of the conventional cell.", "The values leave out spin–orbit coupling.", "The remaining notes are on the crystal's structure and ground state.", "r²SCAN can choose the wrong magnetic order, or give one to a crystal that really has none."], "caution": "Some of these results are doubtful; see the notes after them.", "values": {"conductivity_W_per_m_K": 1.2, "conductivity_by_axis_W_per_m_K": {"a": 1.2, "b": 1.4, "c": 0.98}, "isotopically_pure_conductivity_W_per_m_K": 1.2, "conductivity_in_100_nm_grains_W_per_m_K": 0.95, "conductivity_by_axis_within_one_100_nm_grain_W_per_m_K": {"a": 0.96, "b": 1.1, "c": 0.75}, "frequency_below_which_heat_is_carried_in_100_nm_grains_cm-1": {"50%": 41, "90%": 210}, "percent_of_heat_by_the_lowest_three_branches_in_100_nm_grains": 66, "lattice_thermal_diffusivity_mm2_per_s": 0.61, "isochoric_heat_capacity_MJ_per_m3_K": 1.93, "heat_carriers": {"median_free_path_nm": 19, "median_speed_km_per_s": 2.1, "median_lifetime_ps": 7.2, "percent_of_heat_capacity_that_carries_half_the_heat": 0.41}, "frequency_below_which_heat_is_carried_cm-1": {"50%": 35, "90%": 161}, "percent_of_heat_by_frequency_cm-1": {"0 to 25": 33, "25 to 50": 39, "50 to 75": 5, "75 to 100": 6, "100 to 125": 4, "125 to 150": 2, "150 to 175": 2, "175 to 200": 1, "200 to 225": 3, "225 to 250": 1, "over 250": 4}, "percent_of_heat_by_branch": {"1": 22, "2": 31, "3": 21, "4": 1, "5": 2, "6": 1, "7 to 42": 22}, "modes_that_carry_the_most_heat": [{"branch": 3, "at": "q = (0, 1/7, 0)", "equivalent_wavevectors": 2, "frequency_cm-1": 34, "speed_km_per_s": 4.9, "lifetime_ps": 16, "percent_of_heat": 3.8}, {"branch": 2, "at": "q = (0, 0, 1/5)", "equivalent_wavevectors": 2, "frequency_cm-1": 16, "speed_km_per_s": 2.6, "lifetime_ps": 60, "percent_of_heat": 3.6}, {"branch": 3, "at": "q = (1/9, 1/7, 0)", "equivalent_wavevectors": 4, "frequency_cm-1": 37, "speed_km_per_s": 4.4, "lifetime_ps": 11, "percent_of_heat": 3.5}, {"branch": 3, "at": "q = (1/9, 0, 0)", "equivalent_wavevectors": 2, "frequency_cm-1": 24, "speed_km_per_s": 4.3, "lifetime_ps": 24, "percent_of_heat": 3.2}, {"branch": 2, "at": "q = (1/9, 0, 1/5)", "equivalent_wavevectors": 4, "frequency_cm-1": 18, "speed_km_per_s": 2.3, "lifetime_ps": 39, "percent_of_heat": 3.0}, {"branch": 2, "at": "q = (0, 1/7, 0)", "equivalent_wavevectors": 2, "frequency_cm-1": 17, "speed_km_per_s": 2.6, "lifetime_ps": 44, "percent_of_heat": 3.0}, {"branch": 3, "at": "q = (0, 1/7, 1/5)", "equivalent_wavevectors": 4, "frequency_cm-1": 44, "speed_km_per_s": 4.6, "lifetime_ps": 7.3, "percent_of_heat": 2.5}, {"branch": 2, "at": "q = (1/9, 1/7, 0)", "equivalent_wavevectors": 4, "frequency_cm-1": 21, "speed_km_per_s": 2.6, "lifetime_ps": 21, "percent_of_heat": 2.2}], "heat_capacity_weighted_anharmonic_linewidth_percent_of_frequency": 6.3, "cubic_forces_at_classical_thermal_displacements_percent_of_harmonic": 29, "four_phonon_percent_of_heat_carrying_phonons_scattering": 15, "tunnelling_percent_of_conductivity": 22}, "structure": {"cell": {"a": 7.153, "b": 7.399, "c": 11.099}, "sites": [["Ag", "4e", 0, 0.25, 0.6473], ["Mn", "4c", 0.25, 0.25, 0.25], ["Sn", "4a", 0, 0, 0], ["S", "8h", 0, 0.0335, 0.2354], ["S", "8i", 0.244, 0.25, 0.0084]], "relaxed_in": "r²SCAN", "starting_structure": "a calculated one from the Alexandria database"}, "ground_state": {"method": "r²SCAN", "program": "dft", "energy_above_hull_meV_per_atom": 0, "magnetic_order": "antiferromagnetic"}, "notes_on_the_results": {"notes": ["The conductivity would be 15% higher without four-phonon scattering, and unchanged in the relaxation-time approximation.", "Our own correction for the longest sound waves, which phono3py's mesh samples poorly, gives 13% of the conductivity.", "The grains' walls are taken to scatter every phonon. The conductivity in grains includes 0.26 W/(m K) of tunnelling, which was calculated again with the walls' scattering added to the modes' widths. The values by axis within one grain include tunnelling.", "Tunnelling isn't calculated again for the mean values without four-phonon scattering and with one isotope of each element, but is held at 0.26 W/(m K).", "By the fitted force constants, the lowest optical mode at Γ is 59 cm⁻¹, moving the atoms mostly along a, with 91% of its kinetic energy on Ag; and the lowest mode of the waves that double the cell, at q = (1/2, 0, 1/2), is 36 cm⁻¹, with 41% of its kinetic energy on Ag, 31% on Sn and 20% on S (12% on S2). Under 40 cm⁻¹ the fit can be off by tens of cm⁻¹, and can hide a weak instability. A mode can be low because its atoms are heavy, so these shares needn't show which atom is held most loosely.", "At 600 K its phonons are strongly damped. Heat then also shifts their frequencies, which is left out, and can change the value by a third or more.", "A separate calculation of its harmonic spectrum, by frozen waves, found no imaginary mode at its own wavevectors.", "The remaining notes are on the crystal's structure and ground state.", "Calculated moments can open a gap as narrow as this crystal's in one that is really a metal, as r²SCAN's do in TaSe₂, though a real gap may also be wider."]}, "run_times": {"this_property": ["Drawing of randomly displaced supercells: 2 s on 4 vCPUs (AMD EPYC).", "r²SCAN single point, 104 runs (spin-polarised): from 31 s (42 atoms, 24 k-points) to 3.0 min (70 atoms, 24 k-points) on 16 vCPUs (AMD EPYC), summing to 1.9 h.", "phono3py and FourPhonon, phonon Boltzmann transport with three-phonon scattering and randomly sampled four-phonon processes, after a fit of force constants to given forces (14 atoms, 630 three-phonon q-points): 3.8 min on 16 vCPUs (Intel Xeon).", "Together these used 32 vCPU-hours."]}}